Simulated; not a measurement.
{"formula": "MnCo2PtN", "space_group": "P4/mmm", "property": "Bader charges", "method": {"name": "r²SCAN, with Bader's analysis of the density", "program": "our DFT code", "known_error": "In our tests on over 100 crystals, our DFT code's and VASP's mean charges of an element differed by 0.01 e in the median, and by about 0.3 e at most, in perchlorates, where our DFT code's match a calculation with all the electrons."}, "notes": ["A Bader charge is not an oxidation state: in a salt it's usually smaller, and in an alloy it also counts how the atoms share the space.", "Our own script averages the atoms' charges, and gives any maximum of the density on a bond between two like atoms of a non-metal or metalloid to those atoms.", "Electrons between the atoms, as in an electride, count as an atom's unless the density has a maximum there.", "The values leave out spin–orbit coupling.", "The remaining notes are on the crystal's structure and ground state.", "r²SCAN can give a metal moments that are too large, or that the real one lacks, and can choose the wrong order."], "structure": {"cell": {"a": 3.777, "c": 3.978}, "sites": [["Mn", "1a", 0, 0, 0], ["Co", "2e", 0, 0.5, 0.5], ["Pt", "1c", 0.5, 0.5, 0], ["N", "1b", 0, 0, 0.5]], "relaxed_in": "r²SCAN", "starting_structure": "a calculated one from the Alexandria database"}, "values": {"mean_charges_e": {"Mn": 1.14, "Co": 0.68, "Pt": -1.06, "N": -1.44}, "mean_basin_volumes_Å3": {"Mn": 9.1, "Co": 9.7, "Pt": 20.0, "N": 8.4}}, "ground_state": {"method": "r²SCAN", "program": "our DFT code", "energy_above_hull_meV_per_atom": 40, "magnetic_order": "ferromagnetic"}, "run_times": {"this_property": ["Our DFT code, r²SCAN single point with Bader charges (5 atoms, 1,458 k-points, spin-polarised): 33 s on 4 vCPUs (AMD EPYC)."]}}